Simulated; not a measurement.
{"formula": "Co2N", "space_group": "Pnnm", "property": "surface energy and work function", "of": {"face": "(1 0 0)", "termination": "half a plane of N, with Co at 1.03 Å beneath it as cut"}, "method": {"name": "r²SCAN on a slab", "program": "dft", "known_error": "In our r²SCAN tests on four faces of Fe and Ni, work functions were 0.25 to 1.0 eV too low, and Fe's mean surface energy matched measurement; other magnets' are untested."}, "notes": ["The slab was started in the crystal's magnetic order, and no other was tried at the face.", "The surface stress is rough: in our test on one face of a metal, it went from 0.8 to 1.9 N/m with the mesh and the thickness.", "The moments are sizes, for each element's outermost atoms, however deep those lie. Each is within a sphere whose radius is about 0.4 of its atom's shortest bond, so a change in that bond at the face changes the value by that alone.", "The cut leaves half of one plane on each side, and a face that ends in a whole plane can have very different values.", "The cut breaks 46.9 Co–Co (2.60 to 2.74 Å) and 23.4 Co–N (1.87 to 1.92 Å) bonds per nm², for the two new faces together.", "The slab is bare and stoichiometric. A learned potential (PET-OMat) chose its cut and starting positions, from which r²SCAN relaxed it. A reconstruction may have been missed, and no other thickness was tried.", "The remaining notes are on the crystal's structure and ground state.", "r²SCAN can give a metal moments that are too large, or that the real one lacks, and can choose the wrong order.", "r²SCAN puts the magnetic metals Cr, Fe and Co too low in energy beside many of their compounds, so this crystal's energy above the hull may be too high."], "caution": "The crystal's structure or ground state is in some doubt; see the notes after the results.", "structure": {"cell": {"a": 4.297, "b": 4.576, "c": 2.796}, "sites": [["Co", "4g", 0.2603, 0.3274, 0], ["N", "2a", 0, 0, 0]], "relaxed_in": "r²SCAN", "starting_structure": "a measured one from the Crystallography Open Database", "slab": {"atoms": 36, "thickness_A": 12.9, "surface_cell": {"a": 5.36, "b": 5.36, "gamma": 117.1}}}, "values": {"surface_energy_J_per_m2": 1.55, "work_function_eV": 5.3, "tensile_surface_stress_averaged_over_directions_N_per_m": 1.3, "outer_atoms_move_out_from_slab_middle_A": {"N": -0.16}, "moment_within_spheres_of_topmost_atoms_μB": {"Co": {"least": 0.82, "greatest": 1.51}}, "their_moment_within_spheres_in_the_crystal_μB": {"Co": 1.1}}, "ground_state": {"method": "r²SCAN", "program": "dft", "energy_above_hull_meV_per_atom": 197, "magnetic_order": "antiferromagnetic"}, "notes_on_the_results": {"notes": ["The remaining notes are on the crystal's structure and ground state.", "In its magnetic order, a distortion shifts atoms by up to 0.01 Å, which is averaged out in the structure that is given."]}, "run_times": {"this_property": ["The learned potential PET-OMat, first guess at the structure, which DFT may not use (12 atoms): 13 s on 4 vCPUs (AMD EPYC).", "The learned potential PET-OMat, screening and relaxations of candidate slabs, 3 runs (at most 96 atoms): from 44 s (1 face) to 5.3 min (14 faces) on 16 vCPUs, summing to 6.9 min.", "r²SCAN relaxation in a fixed cell, 2 runs (spin-polarised, cell with vacuum): 43 min (36 atoms, 64 k-points, 9 steps) and 2.5 h (60 atoms, 32 k-points, 7 steps) on 16 vCPUs (Intel Xeon).", "r²SCAN relaxation in a fixed cell (36 atoms, 49 k-points, spin-polarised, cell with vacuum, 10 steps): 37 min on 32 vCPUs (AMD EPYC).", "r²SCAN single point, 6 runs (spin-polarised): from 72 s (12 atoms, 1,936 k-points) to 43 min (60 atoms, 66 k-points, cell with vacuum) on 16 vCPUs, summing to 72 min.", "r²SCAN relaxation in a fixed cell, with its SCF unconverged (36 atoms, 49 k-points, spin-polarised, cell with vacuum): 7.0 min on 16 vCPUs (AMD EPYC).", "Together these used 95 vCPU-hours.", "These runs were for 3 cuts of its faces together."]}}